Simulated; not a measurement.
{"formula": "AgGaP2S6", "space_group": "Pbca", "property": "spin–orbit splittings at the band edges", "method": {"name": "r²SCAN with spin–orbit coupling", "program": "dft", "known_error": "In our tests on 11 semiconductors with no atom heavier than tellurium, r²SCAN's split-off energies were typically 5% under the measured ones (in Carrier and Wei, arXiv:cond-mat/0403409), while its gaps are usually too narrow, and its spin splittings have had only one test against measurement (Sakano et al., arXiv:1205.3005)."}, "notes": ["The bands, and so the gap, were made self-consistent with spin–orbit coupling, with no atom moved.", "The crystal has an inversion, which with time reversal keeps every level twofold, so no band's spins are split.", "The remaining notes are on the crystal's structure and ground state.", "r²SCAN+rVV10 puts Cu's and Ag's filled d levels too high, so such a compound's gap is typically 0.6 to 1.1 eV too narrow, and can close."], "structure": {"cell": {"a": 7.222, "b": 11.534, "c": 21.691}, "sites": [["Ag", "8c", 0.1818, 0.1197, 0.0202], ["Ga", "8c", 0.2294, 0.6398, 0.8423], ["P", "8c", 0.0388, 0.5947, 0.3428], ["P", "8c", 0.2357, 0.1241, 0.4142], ["S", "8c", 0.0215, 0.2429, 0.6918], ["S", "8c", 0.0479, 0.2287, 0.3704], ["S", "8c", 0.124, 0.5388, 0.9287], ["S", "8c", 0.1594, 0.6833, 0.4932], ["S", "8c", 0.1727, 0.0124, 0.1199], ["S", "8c", 0.1747, 0.4997, 0.2757]], "relaxed_in": "r²SCAN+rVV10", "starting_structure": "a guess, made by putting other elements into another crystal's structure, and relaxing or resizing it with learned potentials"}, "values": {"r²SCAN_gap_without_the_coupling_eV": 2.62, "r²SCAN_gap_with_the_coupling_eV": 2.61, "valence_top_at": "Γ", "conduction_bottom_at": "Γ", "valence_spin_splitting_meV": 0, "valence_spin_splitting_coefficient_α_eV_Å": 0, "conduction_spin_splitting_meV": 0, "conduction_spin_splitting_coefficient_α_eV_Å": 0}, "ground_state": {"method": "r²SCAN+rVV10", "program": "dft", "energy_above_hull_meV_per_atom": 0, "magnetic_order": "none"}, "notes_on_the_results": {"notes": ["Without the coupling, neither edge is a threefold level that lies clear of the other bands, so no split-off energy is given."]}, "run_times": {"this_property": ["r²SCAN single point, 2 runs (80 atoms): 28 s (6 k-points) and 53 s (24 k-points) on 16 vCPUs (Intel Xeon).", "r²SCAN single point with band energies, 2 runs (80 atoms, 6 k-points): 43 s (bands at 5 k-points) and 2.2 min (bands at 42 k-points) on 16 vCPUs (Intel Xeon).", "r²SCAN+SOC single point with band energies (80 atoms, 6 k-points, with a search for the band edges over many further k-points): 3.9 min on 16 vCPUs (Intel Xeon).", "Together these used 2.2 vCPU-hours."]}}